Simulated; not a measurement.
{"formula": "LaGa2Al2", "space_group": "I4/mmm", "property": "surface energy and work function", "of": {"face": "(1 1 2)", "termination": "Ga, with LaAl2 at 0.61 Å beneath it as cut"}, "method": {"name": "r²SCAN on a slab", "program": "dft", "known_error": "In our r²SCAN tests, work functions were 0.2 eV too low on average and up to 0.7 (37 faces of 16 crystals), and five elements' mean surface energies within 21% of measurement; compounds' are untested."}, "notes": ["The surface stress is rough: in our test on one face of a metal, it went from 0.8 to 1.9 N/m with the mesh and the thickness.", "The cut breaks 10.5 Ga–Al (2.62 Å), 10.5 La–Al (3.51 Å), 10.5 La–Ga (3.27 Å) and 5.2 Al–Al (3.02 Å) bonds per nm², for the two new faces together.", "The slab is bare and stoichiometric. A learned potential (PET-OMat) chose its cut and starting positions, from which r²SCAN relaxed it. A reconstruction may have been missed, and no other thickness was tried."], "values": {"surface_energy_J_per_m2": 0.8, "work_function_eV": 3.91, "tensile_surface_stress_averaged_over_directions_N_per_m": 2.4, "outer_atoms_move_out_from_slab_middle_A": {"Ga": 0.08}}, "structure": {"cell": {"a": 4.265, "c": 11.145}, "sites": [["La", "2a", 0, 0, 0], ["Ga", "4e", 0, 0, 0.386], ["Al", "4d", 0, 0.5, 0.25]], "relaxed_in": "r²SCAN", "starting_structure": "a calculated one from the Materials Project", "slab": {"atoms": 30, "thickness_A": 15.9, "surface_cell": {"a": 6.03, "b": 6.34, "gamma": 90.0}}}, "ground_state": {"method": "r²SCAN", "program": "dft", "energy_above_hull_meV_per_atom": 0, "magnetic_order": "none"}, "run_times": {"this_property": ["The learned potential PET-OMat, first guess at the structure, which DFT may not use (5 atoms): 9 s on 4 vCPUs (AMD EPYC).", "The learned potential PET-OMat, screening and relaxations of candidate slabs, 3 runs (at most 112 atoms): from 31 s (1 face) to 1.9 min (12 faces) on 16 vCPUs, summing to 2.9 min.", "r²SCAN relaxation in a fixed cell (30 atoms, 36 k-points, cell with vacuum, 5 steps): 46 s on 16 vCPUs (Intel Xeon).", "r²SCAN single point (30 atoms, 81 k-points, cell with vacuum): 39 s on 16 vCPUs (AMD EPYC).", "r²SCAN single point (5 atoms, 2,025 k-points): 36 s on 4 vCPUs (Intel Xeon 6975P-C).", "r²SCAN relaxation in a fixed cell, 3 runs (cell with vacuum): from 31 s (20 atoms, 81 k-points, 5 steps) to 67 s (40 atoms, 36 k-points, 7 steps) on 16 vCPUs (AMD EPYC), summing to 2.2 min.", "r²SCAN single point, 5 runs: from 23 s (10 atoms, 1,105 k-points) to 46 s (40 atoms, 65 k-points, cell with vacuum) on 16 vCPUs (AMD EPYC), summing to 2.8 min.", "r²SCAN single point (5 atoms, 2,873 k-points): 34 s on 4 vCPUs (AMD EPYC).", "Together these used 2.6 vCPU-hours.", "These runs were for 4 cuts of its faces together."]}}